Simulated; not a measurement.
{"formula": "Cs4BeSb2", "space_group": "R-3m", "property": "band gap", "method": {"name": "HSE06, without phonons or spin–orbit coupling, but for the values that name the coupling", "program": "dft", "known_error": "In our tests on 150 semiconductors to which it gave 1 to 4 eV, HSE06 missed the measured gap by 0.3 eV on average, and was up to about 1 eV too narrow in ionic ones."}, "notes": ["The change that spin–orbit coupling makes to the gap is from HSE06 made self-consistent with it.", "Coordinates of k are in the reciprocal axes of the conventional cell."], "structure": {"cell": {"a": 6.381, "c": 29.256}, "sites": [["Cs", "6c", 0, 0, 0.2077], ["Cs", "6c", 0, 0, 0.3634], ["Be", "3a", 0, 0, 0], ["Sb", "6c", 0, 0, 0.0775]], "relaxed_in": "r²SCAN+rVV10", "starting_structure": "a calculated one, made by putting other elements into a structure from the Materials Project or the Crystallography Open Database and relaxing it with the learned potential PET-OMat"}, "values": {"band_gap_eV": 1.73, "gap_type": "indirect", "valence_top_at": "zone-boundary point k = (0.5, 0, 0.5)", "conduction_bottom_at": "Γ", "least_direct_gap_eV": 1.92, "least_direct_gap_at": "Γ", "band_gap_with_spin_orbit_eV": 1.69, "least_direct_gap_with_spin_orbit_eV": 1.75}, "ground_state": {"method": "r²SCAN+rVV10", "program": "dft", "energy_above_hull_meV_per_atom": 4, "band_gap_eV": 1.41, "band_gap_with_spin_orbit_eV": 1.38, "magnetic_order": "none"}, "run_times": {"this_property": ["HSE06 single point with band energies, 2 runs (7 atoms): 9 s (16 k-points, bands at 1 k-point) and 22 s (49 k-points, bands at 5 k-points) on 16 vCPUs.", "HSE06+SOC single point with band energies (7 atoms, 16 k-points, bands at 1 k-point): 34 s on 16 vCPUs (AMD EPYC).", "Together these used 17 vCPU-minutes."]}}